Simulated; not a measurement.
{"formula": "CdIn2Se4", "space_group": "P-42m", "property": "lattice thermal conductivity", "of": {"temperature_K": 300}, "method": {"name": "the phonons' Boltzmann equation with three-phonon, four-phonon and isotope scattering, and wave-like tunnelling between branches, on forces from r²SCAN+rVV10", "program": "The DFT code, phono3py 4.13 and FourPhonon 1.3, with our own scripts for the force constants", "known_error": "In our test of r²SCAN near 300 K on 44 crystals that are bonded in three dimensions, it lay typically 13% above single crystals' measured values and 50% above polycrystals', and one in ten was off by a factor of 2."}, "notes": ["The crystal is taken as perfectly ordered, and any mixing of its elements on one kind of site, as in a solid solution, would usually lower the conductivity, and greatly if their masses differ widely.", "The conductivity is a mean over directions, for the perfect lattice as it is at 0 K, whether or not that survives to this temperature.", "The force constants were fitted to the forces in 148 randomly displaced supercells, with Born charges found by perturbation theory with r²SCAN.", "The strongest bonds set the cubic forces' share, which says little of a loosely held atom.", "The carriers' medians are weighted by the heat that each mode carries, and that of the free path needn't be the product of the other two. These medians follow whichever modes still carry the heat, so more scattering can raise them.", "Branches are counted from the lowest at each wavevector.", "The phonons' mesh has 1,859 wavevectors, and a listed mode's share of the heat is that of all its equivalent wavevectors together. The modes nearest Γ also stand for the longer waves that the mesh misses, so their shares, and those of the lowest frequencies, depend on the mesh. The four-phonon rates are sampled at random, so the lifetime and share of a mode that is scattered mostly that way can be far off.", "Tunnelling between branches is in the conductivity, and is left out of the shares of the heat and of the medians.", "The grains' walls are taken to scatter every phonon. The values by axis within one grain include tunnelling.", "Wavevectors q are in the reciprocal axes of the conventional cell.", "The remaining notes are on the crystal's structure and ground state.", "The gap in r²SCAN+rVV10 is typically 20 to 30% too narrow, by our tests."], "caution": "Some of these results are doubtful; see the notes after them.", "structure": {"cell": {"a": 5.797, "c": 5.953}, "sites": [["Cd", "1a", 0, 0, 0], ["In", "2f", 0.5, 0, 0.5], ["Se", "4n", 0.2747, 0.2747, 0.2323]], "relaxed_in": "r²SCAN+rVV10", "starting_structure": "a calculated one from the Materials Project"}, "values": {"conductivity_W_per_m_K": 4.3, "conductivity_by_axis_W_per_m_K": {"a": 4.8, "b": 4.8, "c": 3.2}, "isotopically_pure_conductivity_W_per_m_K": 4.4, "conductivity_in_100_nm_grains_W_per_m_K": 2.7, "conductivity_by_axis_within_one_100_nm_grain_W_per_m_K": {"a": 3.1, "b": 3.1, "c": 1.8}, "frequency_below_which_heat_is_carried_in_100_nm_grains_cm-1": {"50%": 40, "90%": 78}, "percent_of_heat_by_the_lowest_three_branches_in_100_nm_grains": 68, "lattice_thermal_diffusivity_mm2_per_s": 3.1, "isochoric_heat_capacity_MJ_per_m3_K": 1.39, "heat_carriers": {"median_free_path_nm": 47, "median_speed_km_per_s": 1.6, "median_lifetime_ps": 26, "percent_of_heat_capacity_that_carries_half_the_heat": 1.9}, "frequency_below_which_heat_is_carried_cm-1": {"50%": 34, "90%": 66}, "percent_of_heat_by_frequency_cm-1": {"0 to 10": 5, "10 to 20": 18, "20 to 30": 18, "30 to 40": 23, "40 to 50": 14, "50 to 60": 9, "60 to 70": 5, "70 to 80": 3, "80 to 90": 0, "90 to 100": 1, "over 100": 4}, "percent_of_heat_by_branch": {"1": 27, "2": 25, "3": 26, "4": 4, "5": 3, "6": 4, "7 to 21": 12}, "modes_that_carry_the_most_heat": [{"branch": 3, "at": "q = (1/13, 0, 0)", "equivalent_wavevectors": 4, "frequency_cm-1": 14, "speed_km_per_s": 3.0, "lifetime_ps": 190, "percent_of_heat": 3.2}, {"branch": 3, "at": "q = (1/13, 0, 1/11)", "equivalent_wavevectors": 8, "frequency_cm-1": 22, "speed_km_per_s": 3.1, "lifetime_ps": 71, "percent_of_heat": 2.3}, {"branch": 2, "at": "q = (1/13, 0, 0)", "equivalent_wavevectors": 4, "frequency_cm-1": 10, "speed_km_per_s": 2.2, "lifetime_ps": 220, "percent_of_heat": 2.0}, {"branch": 1, "at": "q = (1/13, 0, 0)", "equivalent_wavevectors": 4, "frequency_cm-1": 9, "speed_km_per_s": 2.0, "lifetime_ps": 260, "percent_of_heat": 1.9}, {"branch": 3, "at": "q = (0, 0, 1/11)", "equivalent_wavevectors": 2, "frequency_cm-1": 15, "speed_km_per_s": 2.9, "lifetime_ps": 200, "percent_of_heat": 1.8}, {"branch": 3, "at": "q = (2/13, 1/13, 1/11)", "equivalent_wavevectors": 16, "frequency_cm-1": 39, "speed_km_per_s": 3.0, "lifetime_ps": 34, "percent_of_heat": 1.6}, {"branch": 1, "at": "q = (2/13, 1/13, 0)", "equivalent_wavevectors": 8, "frequency_cm-1": 15, "speed_km_per_s": 2.5, "lifetime_ps": 90, "percent_of_heat": 1.4}, {"branch": 1, "at": "q = (1/13, 0, 1/11)", "equivalent_wavevectors": 8, "frequency_cm-1": 9, "speed_km_per_s": 1.4, "lifetime_ps": 200, "percent_of_heat": 1.2}], "heat_capacity_weighted_anharmonic_linewidth_percent_of_frequency": 1.1, "cubic_forces_at_classical_thermal_displacements_percent_of_harmonic": 20, "four_phonon_percent_of_heat_carrying_phonons_scattering": 17, "tunnelling_percent_of_conductivity": 2}, "ground_state": {"method": "r²SCAN+rVV10", "program": "dft", "energy_above_hull_meV_per_atom": 0, "magnetic_order": "none"}, "notes_on_the_results": {"notes": ["The conductivity would be 24% higher without four-phonon scattering, and 3% lower in the relaxation-time approximation.", "Our own correction for the longest sound waves, which phono3py's mesh samples poorly, gives 8% of the conductivity.", "By the fitted force constants, the lowest optical mode at Γ is 50 cm⁻¹, moving the atoms mostly perpendicular to c, with 39% of its kinetic energy on Cd, 33% on Se and 28% on In; and the lowest mode of the waves that double the cell, at A, is 22 cm⁻¹, moving the atoms mostly perpendicular to c, with 56% of its kinetic energy on In and 44% on Se. Under 40 cm⁻¹ the fit can be off by tens of cm⁻¹, and can hide a weak instability. A mode can be low because its atoms are heavy, so these shares needn't show which atom is held most loosely.", "A separate calculation of its harmonic spectrum, by frozen waves, found no imaginary mode at its own wavevectors."]}, "run_times": {"this_property": ["Drawing of randomly displaced supercells: 1 s on 4 vCPUs (AMD EPYC).", "r²SCAN+rVV10 single point, 76 runs: from 8 s (28 atoms, 9 k-points) to 21 s (35 atoms, 16 k-points) on 16 vCPUs (AMD EPYC), summing to 15 min.", "r²SCAN+rVV10 single point, 76 runs: from 13 s (21 atoms, 12 k-points) to 30 s (28 atoms, 2×2×2 k-mesh) on 4 vCPUs (AMD EPYC), summing to 27 min.", "r²SCAN DFPT permittivity and Born charges with their ground state (7 atoms, 108 k-points, further k-points of its own for the field's response): 23 s on 16 vCPUs (AMD EPYC).", "phono3py and FourPhonon, phonon Boltzmann transport with three-phonon scattering and randomly sampled four-phonon processes, after a fit of force constants to given forces (7 atoms, 1,859 three-phonon q-points): 6.4 min on 16 vCPUs (AMD EPYC).", "Together these used 7.7 vCPU-hours."]}}